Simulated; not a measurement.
{"formula": "Rb2Zn2AsP", "space_group": "P-6m2", "property": "point defect", "of": {"defect": "P on Zn's site", "site": ["Zn", "1c", "1/3", "2/3", 0]}, "method": {"name": "r²SCAN+rVV10 supercell at one k-point, searched from several starting structures in PBEsol, corrected for its size, and set against HSE06's band edges", "program": "VASP 6.6.1, with our DFT code for the band edges and the permittivity, and pydefect 0.10.1 for the correction"}, "notes": ["Charges from +3 to −1 were calculated, in a supercell of 54 atoms whose images lie 10.8 Å apart. There, at one mean-value k-point, away from Γ, VASP relaxed 17 defect structures with PBEsol, and then, with r²SCAN+rVV10, the best at each charge that the defect held. A relaxation stops, often at its first step in the second functional, once it is predicted to gain under 4 meV more in the first or 8 meV in the second, and that gain is counted. One that runs out of steps may have up to 50 meV left. The size correction (after Kumagai and Oba) uses a static permittivity of 6.7 to 13.0 by axis. Of two sites it is on the one that is lowest at a charge of +3, by 0.68 eV in PBEsol. Its other charges were started only there, and on another site its levels may differ.", "Only the nearest neighbours are listed, so longer bonds may be left out."], "caution": "Some of these results are doubtful; see the notes after them.", "values": {"host_band_gap_eV": 1.18, "stable_charges": [1, 0, -1], "further_charges_may_be_stable": true, "transition_levels": [{"charges": "+1/0", "above_valence_band_eV": 0.44, "below_conduction_band_eV": 0.74}, {"charges": "0/-1", "above_valence_band_eV": 0.92, "below_conduction_band_eV": 0.26}], "formation_energy_with_fermi_level_at_valence_band_top_eV": {"+1": 1.03, "0": 1.47, "-1": 2.39}, "formation_energy_with_fermi_level_in_mid_gap_eV": 1.47, "growth_for_these_energies": {"favours_the_defect": "most", "chemical_potentials_from_elements_at_0_K_eV": {"P": -0.33, "Zn": -0.4}, "in_equilibrium_with": ["the phases into which the crystal would decompose, in its place", "solid RbZnP (structure by analogy)", "solid Rb₂P₃ from the Materials Project", "solid Rb₃P₇ (structure by analogy)"]}, "opposite_growth": {"chemical_potentials_from_elements_at_0_K_eV": {"P": -1.32, "Zn": -0.07}, "in_equilibrium_with": ["the phases into which the crystal would decompose, in its place", "solid RbZnAs (structure by analogy)", "solid RbZnP (structure by analogy)", "solid RbZn₁₃ from the Materials Project", "solid Rb₄ZnAs₂ (structure by analogy)"], "adds_to_formation_energy_eV": 1.32}, "unpaired_electrons": {"+1": 0, "0": 1, "-1": 0}, "capture_of_a_carrier": {"charge_before": 1, "captures": "electron", "zero_phonon_line_eV": 0.74, "relaxation_energy_eV": 0.51, "mean_phonon_energy_meV": 21, "huang_rhys_factor": 23.9, "classical_barrier_to_nonradiative_capture_eV": 0.03, "emission_peak_if_radiative_eV": null, "emission_width_at_300_K_eV": null}}, "structure": {"cell": {"a": 4.144, "c": 10.777}, "sites": [["Rb", "2g", 0, 0, 0.2472], ["Zn", "1c", "1/3", "2/3", 0], ["Zn", "1f", "2/3", "1/3", 0.5], ["As", "1d", "1/3", "2/3", 0.5], ["P", "1e", "2/3", "1/3", 0]], "relaxed_in": "r²SCAN+rVV10", "starting_structure": "a calculated one from the Open Quantum Materials Database"}, "ground_state": {"method": "r²SCAN+rVV10", "program": "our DFT code", "energy_above_hull_meV_per_atom": 7, "magnetic_order": "none"}, "notes_on_the_results": {"notes": ["Aligned by the mean electrostatic potential, HSE06's valence-band top lies 0.23 eV below r²SCAN+rVV10's, and its conduction-band bottom 0.14 eV above r²SCAN+rVV10's, whose gap is 0.81 eV with the supercell's settings. Unless it is said below, a deep level stays put while those edges move, so its depth changes by that edge's shift.", "At a charge of +1, it has 3 P at 2.36 to 2.39 Å, where Zn had 3 P at 2.39 Å, and lies 0.5 Å off the site. At a charge of 0, with one unpaired electron and 66% of the atoms' spin on three P, it has 3 P at 2.38 to 2.66 Å, where Zn had 3 P at 2.39 Å, and lies 0.3 Å off the site. At a charge of −1, it has 3 P at 2.40 to 2.83 Å, where Zn had 3 P at 2.39 Å.", "These energies put the crystal 7 meV per atom above its competing phases of other formulas, which is within the functional's error, so it is taken as level with them, which narrows the chemical potentials' range or fixes them.", "At a charge of +1 the defect can capture an electron from the conduction-band bottom, which frees 0.74 eV. The atoms then move, by 3.6 amu^½ Å in mass-weighted distance, and give 0.51 eV to phonons, so the emission peaks at 0.23 eV. Of that relaxation, 0.08 eV is the correction for the cell's size, mostly for the ions' polarisation beyond it. The motion and its forces are only those within the cell. By the forces that set off that motion, the phonons' mean energy is 21 meV, and so the Huang–Rhys factor is 24. That makes the band 0.25 eV wide at half its height in the cold, and 0.39 eV at 300 K. The two states' parabolas cross 0.03 eV up, which is the classical barrier to capture without light. Any error in HSE06's gap passes into these energies. Stiff modes rule the phonons' mean energy, so the Huang–Rhys factor is a lower bound. By these energies so much of what the capture frees goes to phonons that it would hardly give light, so its peak and width are only for information. In our tests in GaN, this method's emission peaks were 0.15 to 0.9 eV too low.", "Not every starting structure settled in the search for a distortion that traps an electron at a charge of +1, so a lower state at a charge of 0 may have been missed.", "These further numbers aren't settled. At a charge of 0 the search for a trapped electron found one that is bound by 0.86 eV, but its level reached the gap's other edge, where this method can't follow it. The distortion that traps the electron costs 0.25 eV, so that its light would peak at 0.07 eV.", "A separate search, for the crystal's doping limits, found this defect lower, with a formation energy at the valence-band top of 0.68 eV at a charge of +1, though perhaps on another site. So a stable charge or a level may be missing or wrong here.", "The remaining notes are on the crystal's structure and ground state.", "At its size, the gap in r²SCAN+rVV10 is typically 20 to 40% too narrow, by our tests, and can be under half the real one."], "on_the_method": {"known_error": "This sort of defect wasn't checked systematically, but donors' levels deeper than 0.1 eV were 0.4 eV from measured ones on average, and anion vacancies' 0.6 eV; formation energies were 0.5 eV off for Schottky and Frenkel pairs, nearly all in halides, and a like calculation of neutral oxygen vacancies was 0.8 eV off."}}, "run_times": {"this_property": ["Our DFT code, r²SCAN single point, 2 runs (6 atoms): 12 s (324 k-points) and 13 s (108 k-points) on 4 vCPUs (Intel Xeon).", "Our DFT code, r²SCAN single point with band energies, 3 runs (6 atoms): from 11 s (192 k-points, bands at 3 k-points) to 33 s (192 k-points, bands at 87 k-points) on 4 vCPUs (Intel Xeon), summing to 56 s.", "Our DFT code, HSE06 single point with band energies (6 atoms, 147 k-points, bands at 1 k-point): 38 s on 16 vCPUs (Intel Xeon).", "Our DFT code, r²SCAN DFPT Γ-point phonons, permittivity and Born charges with their ground state (6 atoms, 192 k-points, 3,200-point k-mesh for the density and further k-points of its own for the field's response): 1.7 min on 16 vCPUs (Intel Xeon).", "pydefect, finite-size charge corrections, 24 runs: 2 to 4 s each on 4 vCPUs, summing to 55 s.", "Its runs, timed or not, include those on the perfect crystal, and any on an element, but not those behind its hull of competing phases."]}}